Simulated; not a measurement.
{"formula": "ZrGeTe", "space_group": "P4/nmm", "property": "surface energy and work function", "of": {"face": "(0 0 1)", "termination": "Te, with Zr at 1.32 Å beneath it as cut"}, "method": {"name": "r²SCAN on a slab", "program": "dft", "known_error": "In our r²SCAN tests, work functions were 0.2 eV too low on average and up to 0.7 (37 faces of 16 crystals), and five elements' mean surface energies within 21% of measurement; compounds' are untested."}, "notes": ["The surface stress is rough: in our test on one face of a metal, it went from 0.8 to 1.9 N/m with the mesh and the thickness.", "Layers, chains or molecules can stay where the learned potential left them, with forces under the limit, so the outer atoms' moves are unsure.", "The cut breaks no bond between nearest neighbours.", "The slab is bare and stoichiometric. A learned potential (PET-OMat) chose its cut and starting positions, from which r²SCAN relaxed it. A reconstruction may have been missed, and no other thickness was tried.", "The values leave out spin–orbit coupling."], "caution": "Some of these results are doubtful; see the notes after them.", "structure": {"origin_choice": 2, "cell": {"a": 3.764, "c": 10.11}, "sites": [["Zr", "2c", 0.25, 0.25, 0.2137], ["Ge", "2a", 0.75, 0.25, 0], ["Te", "2c", 0.25, 0.25, 0.6562]], "relaxed_in": "r²SCAN", "starting_structure": "a measured one from the Crystallography Open Database", "slab": {"atoms": 12, "thickness_A": 20.2, "surface_cell": {"a": 3.76, "b": 3.76, "gamma": 90.0}}}, "values": {"surface_energy_J_per_m2": 0.071, "cleavage_energy_meV_per_A2": 8.9, "work_function_eV": 4.77, "tensile_surface_stress_averaged_over_directions_N_per_m": 0.2, "outer_atoms_move_out_from_slab_middle_A": {"Te": 0.01}}, "ground_state": {"method": "r²SCAN", "program": "dft", "energy_above_hull_meV_per_atom": 0, "magnetic_order": "none"}, "notes_on_the_results": {"notes": ["The face is weakly bound and r²SCAN lacks long-range dispersion forces, so its surface energy may be too low.", "The remaining notes are on the crystal's structure and ground state.", "The crystal's relaxation moved far from the starting structure.", "Its volume ends 11% larger and its cell's c ends 18% longer than in the measured structure from which it began, which is beyond the usual error."]}, "run_times": {"this_property": ["The learned potential PET-OMat, first guess at the structure, which DFT may not use (6 atoms): 12 s on 4 vCPUs (Intel Xeon).", "The learned potential PET-OMat, screening and relaxations of candidate slabs (at most 112 atoms, 12 faces): 2.1 min on 16 vCPUs (AMD EPYC).", "r²SCAN relaxation in a fixed cell (12 atoms, 100 k-points, cell with vacuum, 2 steps): 9 s on 16 vCPUs (AMD EPYC).", "r²SCAN single point, 2 runs: 23 s (6 atoms, 1,575 k-points) and 36 s (12 atoms, 225 k-points, cell with vacuum) on 4 vCPUs (AMD EPYC).", "Together these used 41 vCPU-minutes."]}}